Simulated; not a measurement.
{"formula": "CsBrO4", "space_group": "I4_1/amd", "property": "band gap under pressure", "method": {"name": "r²SCAN, from cells of slightly less and more volume with the shape and atoms relaxed, at 0 K", "program": "dft", "known_error": "In our tests of r²SCAN on nine mostly stiff crystals without moments, the gap's dE/d ln V was on average 1.0 eV from the measured one and its dE/dP 7 meV per GPa, though a soft crystal's error per GPa can be many times that."}, "notes": ["The remaining notes are on the crystal's structure and ground state.", "The gap in r²SCAN is typically 20 to 30% too narrow, by our tests."], "caution": "Some of these results are doubtful; see the notes after them.", "structure": {"origin_choice": 2, "cell": {"a": 5.74, "c": 14.746}, "sites": [["Cs", "4a", 0, 0.75, 0.125], ["Br", "4b", 0, 0.25, 0.375], ["O", "16h", 0, 0.0172, 0.3126]], "relaxed_in": "r²SCAN", "starting_structure": "a measured one from the Crystallography Open Database"}, "values": {"gap_slope_with_pressure_meV_per_GPa": 4.8, "gap_slope_with_log_volume_eV": -0.09, "least_direct_gap_slope_with_log_volume_eV": -0.09, "hydrostatic_bulk_modulus_GPa": 18.0}, "ground_state": {"method": "r²SCAN", "program": "dft", "energy_above_hull_meV_per_atom": 256, "band_gap_eV": 4.22, "magnetic_order": "none"}, "notes_on_the_results": {"notes": ["With 2% less and more volume (steps of 0.02 in ln V), and the shape and atoms relaxed, the pressure changes by +0.39 and −0.33 GPa, which is a bulk modulus of 18.0 GPa. Each 1% of volume changes a by 0.32% and c by 0.37%.", "The r²SCAN gap changes by +2 meV when squeezed and by −1 meV when stretched, so dE/d ln V is −0.09 eV and dE/dP is 4.8 meV per GPa.", "The gap stays direct, so the least direct gap has nearly the same slope.", "Its elastic constants didn't settle whether the structure is mechanically stable, and these results are for it with its symmetry kept.", "A slope of under 1 eV in the volume is within the method's error, so even its sign is unsure."]}, "run_times": {"this_property": ["r²SCAN relaxation in a fixed cell, 7 runs (12 atoms, 147 k-points): from 4 s (2 steps) to 15 s (3 steps) on 16 vCPUs, summing to 54 s.", "r²SCAN single point with band energies, 3 runs (12 atoms, bands at 31 k-points): from 11 s (32 k-points) to 18 s (36 k-points) on 4 vCPUs (Intel Xeon), summing to 46 s.", "Together these used 17 vCPU-minutes."]}}